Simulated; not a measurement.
{"formula": "BaAg2S2", "space_group": "P-3m1", "property": "orbital make-up of the electronic states", "method": {"name": "r²SCAN, with Löwdin's projections of the states", "program": "our DFT code", "known_error": "In our tests on 61 crystals, our DFT code and VASP agreed within 0.05 eV on a centre and 1 point on a share nine times in ten, but another choice of orbitals often changes a share by 10 to 60% of itself, and typically moves a centre by 0.1 eV, or by 0.3 for an early metal's d and 0.7 for a metal's p."}, "notes": ["Our DFT code projects the states on free atoms' orbitals, made orthogonal by Löwdin's method, and our own script averages over energy, so counts and shares are approximate.", "A shell's centre is the mean energy of the middle 80% of its filled states, over all its element's atoms, and its marks are the means around their 10% and 90% points. Its count includes its share of the bonds, so a formally empty shell has one too.", "Energies are from the valence-band top, and states are counted down to −12 eV, or −17 for Ba 5p and S 3p. A shell may have gaps between its marks, so its centre is a mean and needn't be a level. Weight in a distant band can pull a mark far out, and the centre too.", "The shares of the highest filled and the lowest empty state are means over any states that are degenerate with them. Those within 0.3 eV can differ, since a flatter band nearby can outweigh that state.", "The empty d shell of Ba is projected on for the shares, and not for the counts.", "The d shell of Ba is wide enough to take in part of the neighbours' states, so its weight in the filled states can be too high.", "These states are calculated without spin–orbit coupling, which would split Ba 5p.", "The remaining notes are on the crystal's structure and ground state.", "A real form can lie above another if it is made at high pressure or temperature. DFT can also misrank two forms, as r²SCAN puts rutile above anatase, and hcp Co above bcc.", "r²SCAN puts Cu's and Ag's filled d levels too high, so such a compound's gap is typically 0.6 to 1.1 eV too narrow, and can close."], "caution": "Some of these results are doubtful; see the notes after them.", "structure": {"cell": {"a": 4.385, "c": 7.239}, "sites": [["Ag", "2d", "1/3", "2/3", 0.3761], ["Ba", "1a", 0, 0, 0], ["S", "2d", "1/3", "2/3", 0.7441]], "relaxed_in": "r²SCAN", "starting_structure": "a measured one from the Crystallography Open Database"}, "values": {"filled_shells": {"Ag 4d": {"electrons_per_atom": 9.9, "centre_eV": -3.24, "lower_mark_eV": -4.3, "upper_mark_eV": -1.5}, "Ba 5p": {"electrons_per_atom": 6.0, "centre_eV": -12.42, "lower_mark_eV": -13.4, "upper_mark_eV": -11.3}, "S 3p": {"electrons_per_atom": 5.2, "centre_eV": -2.41, "lower_mark_eV": -4.4, "upper_mark_eV": -0.5}}, "shares_within_0.3_eV_of_the_valence_band_top_percent": {"S 3p": 67, "Ag 4d": 27, "Ba 5d": 3, "the rest": 3}, "shares_within_0.3_eV_of_the_conduction_band_bottom_percent": {"S 3p": 10, "Ba 5d": 1, "the rest": 88}, "shares_of_the_highest_filled_state_percent": {"S 3p": 72, "Ag 4d": 26, "the rest": 2}, "shares_of_the_lowest_empty_state_percent": {"S 3p": 4, "Ba 5d": 1, "the rest": 95}}, "ground_state": {"method": "r²SCAN", "program": "our DFT code", "energy_above_hull_meV_per_atom": 26, "magnetic_order": "none"}, "notes_on_the_results": {"notes": ["The highest energy at which Ba 5p holds most of the states is −12.24 eV, with no empty range between that and the next filled states.", "The rest of the states lies in shells that aren't named, such as most elements' outer s, or in no orbital, as between the atoms. At the conduction-band bottom it is so large that the named shells are a poor description. Most metals' empty p shells aren't projected on, so their neighbours' counts and shares take in part of that weight.", "The remaining notes are on the crystal's structure and ground state.", "The crystal lies 26 meV per atom above another structure of this formula, one from our own calculations in space group R-3."]}, "run_times": {"this_property": ["Our DFT code, r²SCAN single point with density of states, 2 runs (5 atoms, 196 k-points, 1,800-point k-mesh for the density of states): 16 s each on 4 vCPUs (Intel Xeon).", "Of these, the runs added for the analysis of the shells used 64 vCPU-seconds.", "Of these, the runs added for the analysis of the band edges used 64 vCPU-seconds."]}}